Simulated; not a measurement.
{"formula": "Mg2GeS4", "space_group": "I-42m", "property": "band gap", "method": {"name": "HSE06, without phonons or spin–orbit coupling, but for the values that name the coupling", "program": "dft", "known_error": "In our tests on crystals other than halides to which it gave 4 to 6 eV, HSE06 missed 14 measured band gaps by 0.4 eV on average, nearly always too narrow, and 28 edges of absorption by as much, either way."}, "notes": ["HSE06's band edges were sought on its k-mesh, at points where the ground state's bands lie at or near their edges, and where its own levels pointed to a narrower gap. So a place that symmetry doesn't fix is usually taken from those bands, and is only rough.", "Coordinates of k are in the reciprocal axes of the conventional cell."], "caution": "The crystal's structure or ground state is in some doubt; see the notes after the results.", "values": {"band_gap_eV": 4.05, "gap_type": "indirect", "valence_top_at": "near k = (0.55, 0, 0)", "conduction_bottom_at": "zone-boundary point k = (0, 0, 1)", "least_direct_gap_eV": 4.31, "least_direct_gap_at": "Γ", "band_gap_with_spin_orbit_eV": 4.04}, "structure": {"cell": {"a": 5.933, "c": 9.574}, "sites": [["Mg", "4d", 0, 0.5, 0.25], ["Ge", "2a", 0, 0, 0], ["S", "8i", 0.2275, 0.2275, 0.1175]], "relaxed_in": "r²SCAN", "starting_structure": "a calculated one from the Alexandria database"}, "ground_state": {"method": "r²SCAN", "program": "dft", "energy_above_hull_meV_per_atom": 58, "band_gap_eV": 3.28, "magnetic_order": "none"}, "notes_on_the_results": {"notes": ["The gap with spin–orbit coupling is HSE06's, less the 0.01 eV that the coupling takes from the gap in r²SCAN on this structure.", "The remaining notes are on the crystal's structure and ground state.", "The crystal lies 58 meV per atom above another structure of this formula, one from the Materials Project in space group Pnma."]}, "run_times": {"this_property": ["HSE06 single point with band energies (7 atoms, 32 k-points, bands at 6 k-points): 11 s on 16 vCPUs (AMD EPYC).", "r²SCAN+SOC single point with band energies (7 atoms, 75 k-points, with a search for the band edges over many further k-points): 13 s on 16 vCPUs (AMD EPYC).", "Together these used 6.4 vCPU-minutes.", "Of these, the runs added for a study of the band edges with spin–orbit coupling (methods run: r²SCAN+SOC) used 3.5 vCPU-minutes.", "A calculation may also rest on runs that weren't added for it."]}}